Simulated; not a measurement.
{"formula": "Y2CoTiO6", "space_group": "P2_1/c", "property": "phonon spectrum", "method": {"name": "harmonic phonons by finite displacements in r²SCAN+U", "program": "The DFT code for the forces and phonopy 4.13 for the interpolation, with our own scripts for the force constants and sums", "known_error": "In our tests of r²SCAN on magnetic insulators, mostly with a U, the highest optical frequency at Γ, without any longitudinal shift, was typically 1% from the measured one and at worst 35% (17 crystals), and the entropy, which lacks the spins' part, up to 22% too low (4)."}, "notes": ["The force constants are from frozen waves at 8 distinct wavevectors, on a superlattice that is at least 10 Å across.", "The LO–TO splitting is from Born charges and ε∞ found by perturbation theory with PBEsol+U, on the crystal as relaxed in PBEsol+U, with a U of 3.32 eV on Co, so the longitudinal modes and the highest frequency are less sure than the rest.", "The sums over the modes are given whether or not the crystal survives to each temperature, and leave out anharmonicity, thermal expansion and the spins' part.", "An instability between the calculated wavevectors could be missed, as could a weak one to a uniform strain.", "The Debye temperature is that of a Debye spectrum with the same mean frequency, and can lie far from the usual one, which rests on the sound waves.", "The dispersion's lines are in the reciprocal axes of the conventional cell, and run from Γ up to the wave that doubles the primitive cell. A point with * is interpolated, which is least sure for the lowest branches, and can make a real mode imaginary. At ζ = 0 the longitudinal modes have their shift for that direction.", "Wavevectors q are in the reciprocal axes of the conventional cell.", "The remaining notes are on the crystal's structure and ground state.", "In our tests on oxides, the gap in r²SCAN with a U missed measured ones by 0.5 eV on average, and was about as often too wide as too narrow.", "r²SCAN+U can choose the wrong magnetic order, or give one to a crystal that really has none."], "values": {"has_imaginary_modes": false, "highest_frequency_cm-1": 695, "optical_frequencies_at_gamma_cm-1": [94, 122, 136, 136, 146, 157, 158, 164, 170, 172, 172, 191, 193, 215, 215, 231, 246, 250, 256, 259, 270, 285, 292, 302, 305, 311, 327, 339, 340, 348, 352, 361, 368, 389, 401, 401, 411, 416, 436, 441, 450, 457, 472, 481, 490, 498, 501, 517, 517, 520, 527, 551, 551, 573, 618, 684, 692], "frequencies_at_zone_boundary_cm-1": {"q = (0, 0, 1/2)": [76, 76, 90, 90, 111, 111, 141, 141, 155, 155, 170, 170, 180, 180, 190, 190, 223, 223, 236, 236, 254, 254, 260, 260, 285, 285, 301, 301, 327, 327, 333, 333, 359, 359, 386, 386, 392, 392, 406, 406, 436, 436, 456, 456, 476, 476, 490, 490, 509, 509, 516, 516, 536, 536, 546, 546, 658, 658, 690, 690], "q = (0, 1/2, 1/2)": [83, 83, 99, 99, 111, 111, 137, 137, 143, 143, 161, 161, 208, 208, 215, 215, 229, 229, 246, 246, 247, 247, 254, 254, 265, 265, 306, 306, 314, 314, 339, 339, 344, 344, 374, 374, 391, 391, 412, 412, 423, 423, 462, 462, 466, 466, 481, 481, 507, 507, 521, 521, 540, 540, 552, 552, 679, 679, 692, 692], "q = (1/2, 1/2, 1/2)": [85, 85, 96, 96, 123, 123, 138, 138, 139, 139, 158, 158, 192, 192, 196, 196, 202, 202, 234, 234, 245, 245, 266, 266, 280, 280, 302, 302, 320, 320, 330, 330, 362, 362, 395, 395, 405, 405, 431, 431, 432, 432, 442, 442, 456, 456, 470, 470, 519, 519, 528, 528, 544, 544, 589, 589, 624, 624, 686, 686], "q = (0, 1/2, 0)": [90, 90, 99, 99, 126, 126, 139, 139, 158, 158, 162, 162, 168, 168, 214, 214, 223, 223, 229, 229, 245, 245, 248, 248, 294, 294, 306, 306, 316, 316, 331, 331, 355, 355, 373, 373, 404, 404, 415, 415, 428, 428, 453, 453, 466, 466, 482, 482, 506, 506, 522, 522, 552, 552, 557, 557, 667, 667, 690, 690], "q = (1/2, 0, 0)": [90, 94, 109, 109, 115, 118, 125, 129, 131, 136, 140, 162, 190, 200, 209, 218, 220, 223, 234, 239, 240, 251, 262, 268, 275, 280, 288, 307, 309, 316, 345, 346, 356, 357, 357, 372, 375, 389, 400, 416, 423, 423, 443, 454, 467, 478, 482, 484, 491, 496, 500, 529, 541, 548, 562, 584, 658, 681, 694, 695], "q = (1/2, 0, 1/2)": [93, 93, 103, 103, 111, 111, 124, 124, 140, 140, 167, 167, 186, 186, 202, 202, 226, 226, 230, 230, 252, 252, 259, 259, 288, 288, 295, 295, 313, 313, 352, 352, 363, 363, 369, 369, 380, 380, 401, 401, 439, 439, 452, 452, 457, 457, 477, 477, 500, 500, 517, 517, 555, 555, 570, 570, 661, 661, 693, 693], "q = (1/2, 1/2, 0)": [98, 98, 105, 105, 117, 117, 120, 120, 151, 151, 159, 159, 182, 182, 192, 192, 222, 222, 236, 236, 243, 243, 262, 262, 287, 287, 295, 295, 317, 317, 347, 347, 358, 358, 389, 389, 407, 407, 414, 414, 429, 429, 441, 441, 465, 465, 476, 476, 508, 508, 519, 519, 565, 565, 567, 567, 638, 638, 690, 690]}, "dispersion_cm-1": {"(ζ, 0, 0)": {"ζ = 0": [0, 0, 0, 94, 122, 136, 136, 146, 157, 159, 164, 171, 172, 175, 191, 202, 215, 215, 231, 246, 256, 259, 270, 285, 291, 292, 302, 305, 311, 327, 340, 341, 348, 352, 368, 389, 397, 401, 406, 416, 436, 441, 450, 457, 472, 481, 483, 498, 501, 507, 517, 519, 527, 528, 551, 573, 618, 673, 684, 692], "ζ = 1/4*": [66, 74, 103, 108, 117, 124, 128, 133, 144, 147, 156, 174, 176, 191, 194, 194, 203, 223, 228, 240, 251, 259, 259, 276, 284, 288, 301, 309, 311, 322, 343, 346, 349, 364, 377, 380, 385, 401, 401, 405, 417, 434, 447, 461, 467, 475, 479, 482, 493, 507, 511, 529, 531, 546, 551, 579, 640, 678, 688, 694], "ζ = 1/2": [90, 94, 109, 109, 115, 118, 125, 129, 131, 136, 140, 162, 190, 200, 209, 218, 220, 223, 234, 239, 240, 251, 262, 268, 275, 280, 288, 307, 309, 316, 345, 346, 356, 357, 357, 372, 375, 389, 400, 416, 423, 423, 443, 454, 467, 478, 482, 484, 491, 496, 500, 529, 541, 548, 562, 584, 658, 681, 694, 695]}, "(0, ζ, 0)": {"ζ = 0": [0, 0, 0, 94, 122, 136, 136, 146, 157, 158, 164, 170, 171, 172, 192, 193, 215, 215, 238, 250, 256, 259, 260, 270, 285, 302, 305, 309, 320, 327, 339, 346, 348, 351, 361, 382, 401, 401, 411, 415, 416, 436, 450, 457, 472, 481, 490, 498, 501, 511, 517, 520, 523, 551, 551, 571, 618, 679, 684, 692], "ζ = 1/4*": [52, 63, 96, 105, 119, 121, 139, 146, 146, 154, 164, 167, 169, 186, 198, 199, 206, 208, 236, 242, 244, 258, 267, 277, 283, 291, 305, 306, 317, 326, 331, 341, 352, 352, 375, 386, 387, 402, 403, 421, 422, 434, 453, 455, 471, 474, 481, 491, 501, 512, 517, 529, 530, 541, 562, 568, 636, 679, 687, 691], "ζ = 1/2": [90, 90, 99, 99, 126, 126, 139, 139, 158, 158, 162, 162, 168, 168, 214, 214, 223, 223, 229, 229, 245, 245, 248, 248, 294, 294, 306, 306, 316, 316, 331, 331, 355, 355, 373, 373, 404, 404, 415, 415, 428, 428, 453, 453, 466, 466, 482, 482, 506, 506, 522, 522, 552, 552, 557, 557, 667, 667, 690, 690]}, "(0, 0, ζ)": {"ζ = 0": [0, 0, 0, 94, 122, 136, 137, 146, 157, 164, 164, 171, 172, 190, 191, 197, 215, 215, 231, 246, 252, 259, 270, 282, 285, 292, 302, 305, 311, 327, 340, 340, 348, 354, 368, 389, 392, 401, 410, 416, 436, 441, 450, 457, 472, 478, 481, 490, 498, 501, 517, 519, 527, 548, 551, 573, 618, 664, 684, 692], "ζ = 1/4*": [40, 48, 70, 95, 116, 126, 134, 142, 154, 157, 169, 174, 176, 191, 192, 198, 210, 220, 233, 245, 246, 257, 266, 275, 285, 287, 302, 303, 317, 327, 337, 342, 349, 358, 374, 392, 392, 399, 399, 417, 434, 439, 452, 456, 473, 481, 484, 495, 495, 507, 515, 523, 523, 546, 549, 557, 637, 664, 687, 692], "ζ = 1/2": [76, 76, 90, 90, 111, 111, 141, 141, 155, 155, 170, 170, 180, 180, 190, 190, 223, 223, 236, 236, 254, 254, 260, 260, 285, 285, 301, 301, 327, 327, 333, 333, 359, 359, 386, 386, 392, 392, 406, 406, 436, 436, 456, 456, 476, 476, 490, 490, 509, 509, 516, 516, 536, 536, 546, 546, 658, 658, 690, 690]}}, "density_of_states": {"bin_width_cm-1": 40, "percent_of_modes": [0, 1, 7, 9, 7, 8, 8, 8, 7, 7, 8, 8, 7, 6, 2, 1, 3, 3]}, "mean_frequency_cm-1": 340, "mean_frequency_by_element_cm-1": {"Y": 177, "Co": 215, "Ti": 323, "O": 417}, "debye_temperature_of_the_mean_frequency_K": 651, "widest_gap_cm-1": 29, "branch_groups": [{"branches": 56, "range_cm-1": [0, 589], "kinetic_energy_percent": {"O": 58, "Y": 21, "Co": 11, "Ti": 10}}, {"branches": 4, "range_cm-1": [618, 695], "kinetic_energy_percent": {"O": 90}}], "zero_point_energy_meV_per_atom": 63.2, "vibrational_free_energy_meV_per_atom": {"50 K": 63, "100 K": 62, "200 K": 53, "298 K": 37, "600 K": -49, "1000 K": -219}, "vibrational_entropy_J_per_K_mol_atoms": {"50 K": 0.9, "100 K": 4.2, "200 K": 12.1, "298 K": 19.2, "600 K": 34.4, "1000 K": 46.7}, "isochoric_heat_capacity_J_per_K_mol_atoms": {"50 K": 2.4, "100 K": 7.6, "200 K": 15.6, "298 K": 19.6, "600 K": 23.4, "1000 K": 24.3}, "isochoric_specific_heat_at_298_K_J_per_g_K": 0.515, "mean_on_site_force_constant_N_per_m": {"Y": 215, "Co": 181, "Ti": 350, "O": 183}, "rms_displacement_along_one_axis_at_298_K_Å": {"Y": 0.07, "Co": 0.066, "Ti": 0.063, "O": 0.077}, "rms_displacement_along_one_axis_at_0_K_Å": {"Y": 0.037, "Co": 0.039, "Ti": 0.038, "O": 0.055}, "rms_displacement_by_axis_at_298_K_Å": {"Y": {"a": 0.072, "b": 0.064, "c": 0.074}, "Co": {"a": 0.066, "b": 0.066, "c": 0.064}, "Ti": {"a": 0.063, "b": 0.064, "c": 0.063}, "O": {"a": 0.077, "b": 0.074, "c": 0.079}}}, "structure": {"cell": {"a": 5.292, "b": 5.631, "c": 9.242, "beta": 124.21}, "sites": [["Y", "4e", 0.227, 0.0706, 0.7476], ["Co", "2a", 0, 0, 0], ["Ti", "2d", 0.5, 0, 0.5], ["O", "4e", 0.1445, 0.1858, 0.4445], ["O", "4e", 0.2549, 0.7065, 0.4353], ["O", "4e", 0.3766, 0.046, 0.2582]], "relaxed_in": "r²SCAN+U (U = 2.3 eV on Co and 1.4 eV on Ti)", "starting_structure": "a calculated one from the Alexandria database"}, "ground_state": {"method": "r²SCAN+U", "program": "dft", "energy_above_hull_meV_per_atom": 0, "magnetic_order": "antiferromagnetic"}, "notes_on_the_results": {"notes": ["The optical frequencies at Γ are without the shift of the longitudinal modes, which takes none above the highest.", "The zone's boundary is listed only where a wave doubles the cell. The softest mode there has 52% of its kinetic energy on Y, 23% on O, 13% on Ti and 13% on Co, and moves the atoms mostly along a.", "The forces are those of its calculated antiferromagnetic order at 0 K."]}, "run_times": {"this_property": ["r²SCAN+U single point, 146 runs (spin-polarised): from 49 s (40 atoms, 48 k-points) to 7.6 min (80 atoms, 24 k-points) on 16 vCPUs (AMD EPYC), summing to 7.7 h.", "PBEsol+U single point, 3 runs (40 atoms, spin-polarised): from 14 s (24 k-points) to 46 s (96 k-points) on 16 vCPUs (AMD EPYC), summing to 85 s.", "PBEsol+U search for the lowest filling of the orbitals (40 atoms, 9 k-points, spin-polarised, light settings): 6.5 min on 4 vCPUs (AMD EPYC).", "PBEsol+U relaxation (40 atoms, 24 k-points, spin-polarised, 5 steps): 25 s on 16 vCPUs (AMD EPYC).", "PBEsol+U single point with band energies, 3 runs (40 atoms, 96 k-points, spin-polarised): from 38 s (bands at 10 k-points) to 85 s (bands at 73 k-points) on 16 vCPUs (AMD EPYC), summing to 2.8 min.", "PBEsol+U DFPT permittivity and Born charges with their ground state (40 atoms, 36 k-points, further k-points of its own for the field's response, spin-polarised): 7.3 min on 16 vCPUs (AMD EPYC).", "phonopy, phonon spectrum and thermal properties from given force constants (20 atoms): 5 s on 4 vCPUs (AMD EPYC).", "phonopy, phonon density of states from given force constants (20 atoms): 3 s on 4 vCPUs (AMD EPYC).", "phonopy, phonon dispersion from given force constants (20 atoms): 1 s on 4 vCPUs (AMD EPYC).", "Together these used 127 vCPU-hours."]}}